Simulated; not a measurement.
{"material": "amorphous Hf₀.₉Al₀.₁O₁.₁₉N₀.₅₁ on 4H-SiC", "family": "amorphous insulators on GaN and silicon carbide", "design": {"channel": "4H-SiC", "host": "Hf", "guest": "Al", "share": 0.1, "nitrogen": 0.3}, "what": "one cell of amorphous Hf₀.₉Al₀.₁O₁.₁₉N₀.₅₁", "formula": "Al4Hf35N20O46", "method": "Quenched from the melt with the learned potential PET-MAD, which also gave the vibrations, and relaxed with its cell in r²SCAN (our DFT code). The gap with vibrations is from one snapshot, so its difference from the gap at rest is noisy. A gap is at Γ. It passes over one filled level for every 20 anions, and up to as many empty ones that are spread over fewer than ten atoms. The optical permittivity is from r²SCAN in VASP.", "check_against_measurements": {"summary": "Barriers for holes were compared with 18 photoemission values from three groups, mostly of simple oxides on GaN. A change of insulator within one group's values was 0.63 eV off, against 1.03 eV for predicting no change, but among the metal oxides alone it was hardly better than predicting no change. Barriers for electrons failed the same check (1.6 eV off, no better than no change), and oxynitrides, the interface's own dipole and the other properties are unchecked.", "properties": {"barrier for holes": {"bar": "missed, with an error in a change of 0.63 eV, where 0.5 was allowed and predicting no change gives 1.03", "least_change_taken_as_resolved": "0.65 eV"}}, "failed": {"barrier for electrons": "an error in a change of 1.63 eV, against a bar of 0.50 and 1.60 for predicting no change"}}, "known_limit": "Against 12 measured cases on GaN and SiC, ten of this method's conduction edges were within about 0.8 eV, as often high as low. MgO's was about 3 eV too low, and that of an oxide of Al and Ti 1.5 eV too high. So a change in the barrier for electrons between insulators was no better than predicting none.", "caveats": ["By our own rule, a cell is partly crystallised if its cations' strongest Bragg peak is over half a perfect crystal's. Glassy ones have 0.15 to 0.4 of it, and some lie between.", "The hybrid's gaps of these glasses can miss those of real films by about 2 eV either way. Silica's is 9.9 eV against a measured 8.9 (Afanas'ev and Stesmans, 2000), and MgO's barriers on GaN are 2.3 eV for holes and 0.1 for electrons, against a measured 1.2 and 2.8 (Supardan and colleagues, 2019)."], "quench_ps": 13.8, "partly_crystallised": false, "density_g_cm3": 8.761, "optical_permittivity_zz": 4.763, "gap_ev": {"r2scan": 3.193, "hse06": 4.016, "dielectric_dependent_pbe0": 4.444, "dielectric_dependent_pbe0_with_vibrations": 4.41}, "cations": {"Al": {"anions_around": 4.0, "median_bond_angstrom": 1.795}, "Hf": {"anions_around": 5.914, "median_bond_angstrom": 2.129}}, "largest_force_left_ev_angstrom": 0.049, "structure_from_learned_potential": {"lattice_angstrom": [[11.178, 0.0, 0.0], [0.0, 11.178, 0.0], [0.0, 0.0, 11.178]], "sites_fractional": [["O", 0.417, 0.1212, 0.5463], ["Hf", 0.691, 0.3092, 0.5453], ["Hf", 0.2591, 0.296, 0.2452], ["Hf", 0.8882, 0.336, 0.9961], ["Hf", 0.2563, 0.1019, 0.6226], ["N", 0.8714, 0.3813, 0.5483], ["N", 0.6931, 0.5635, 0.0531], ["Hf", 0.8568, 0.4468, 0.7276], ["O", 0.122, 0.9369, 0.9478], ["O", 0.8549, 0.8537, 0.5202], ["Hf", 0.8015, 0.1112, 0.3122], ["N", 0.1024, 0.3305, 0.3472], ["O", 0.224, 0.4971, 0.2354], ["Hf", 0.1218, 0.777, 0.0571], ["O", 0.1441, 0.998, 0.5115], ["O", 0.7588, 0.1202, 0.1329], ["O", 0.6044, 0.3153, 0.1573], ["O", 0.4842, 0.2673, 0.9419], ["O", 0.6886, 0.6915, 0.557], ["Hf", 0.3408, 0.5578, 0.1117], ["N", 0.67, 0.4746, 0.4347], ["O", 0.2425, 0.9572, 0.7206], ["Hf", 0.5663, 0.3882, 0.3121], ["O", 0.9704, 0.8426, 0.7152], ["O", 0.5738, 0.7406, 0.3296], ["N", 0.1146, 0.2233, 0.5819], ["O", 0.0021, 0.5458, 0.4182], ["Hf", 0.065, 0.3939, 0.528], ["O", 0.4444, 0.5403, 0.9494], ["N", 0.684, 0.177, 0.6698], ["O", 0.4209, 0.7258, 0.136], ["Hf", 0.5774, 0.0399, 0.6241], ["Hf", 0.3068, 0.242, 0.9588], ["Hf", 0.5652, 0.551, 0.5898], ["N", 0.4426, 0.6526, 0.6839], ["O", 0.7137, 0.3104, 0.9675], ["O", 0.7984, 0.7619, 0.113], ["O", 0.9962, 0.7365, 0.9264], ["Hf", 0.2244, 0.9146, 0.3523], ["O", 0.6671, 0.0502, 0.926], ["Hf", 0.046, 0.4944, 0.2543], ["O", 0.0543, 0.8618, 0.3631], ["O", 0.2076, 0.6322, 0.7408], ["N", 0.3116, 0.7889, 0.4574], ["N", 0.5979, 0.8748, 0.0644], ["O", 0.877, 0.2781, 0.7956], ["Hf", 0.7759, 0.9441, 0.0775], ["Al", 0.4585, 0.8291, 0.3987], ["O", 0.2103, 0.1826, 0.1051], ["Hf", 0.4598, 0.109, 0.3602], ["Hf", 0.3022, 0.6432, 0.5706], ["Hf", 0.0647, 0.2445, 0.7812], ["N", 0.4048, 0.3094, 0.3563], ["O", 0.504, 0.3704, 0.5812], ["Hf", 0.794, 0.0982, 0.7911], ["Hf", 0.8257, 0.5622, 0.4781], ["O", 0.8696, 0.9608, 0.9194], ["Hf", 0.5968, 0.169, 0.0462], ["O", 0.3552, 0.0518, 0.9732], ["O", 0.4878, 0.0974, 0.1703], ["Hf", 0.9795, 0.9676, 0.5785], ["Hf", 0.9258, 0.8009, 0.2633], ["O", 0.3424, 0.3699, 0.0927], ["N", 0.2543, 0.1121, 0.341], ["N", 0.0017, 0.1919, 0.9631], ["Hf", 0.0658, 0.0751, 0.0789], ["Hf", 0.1049, 0.5363, 0.8632], ["O", 0.0529, 0.4235, 0.7145], ["N", 0.7828, 0.9335, 0.2836], ["Al", 0.3402, 0.9623, 0.8406], ["O", 0.8865, 0.6108, 0.6473], ["O", 0.0346, 0.6713, 0.1812], ["Hf", 0.7984, 0.7736, 0.6895], ["Hf", 0.4139, 0.918, 0.0982], ["Hf", 0.6047, 0.6978, 0.1539], ["Al", 0.9974, 0.8879, 0.8625], ["Hf", 0.3617, 0.6649, 0.8484], ["Hf", 0.5789, 0.4346, 0.0203], ["N", 0.5647, 0.9464, 0.461], ["N", 0.217, 0.6311, 0.9894], ["N", 0.7099, 0.938, 0.7116], ["O", 0.8123, 0.6859, 0.3438], ["Hf", 0.0819, 0.1548, 0.3976], ["O", 0.9693, 0.076, 0.7248], ["N", 0.7149, 0.7325, 0.8474], ["Hf", 0.5954, 0.8802, 0.8667], ["N", 0.408, 0.8281, 0.9096], ["N", 0.6479, 0.2084, 0.3868], ["O", 0.2443, 0.1849, 0.7905], ["O", 0.975, 0.9098, 0.1225], ["Al", 0.3761, 0.3997, 0.493], ["O", 0.9351, 0.4065, 0.1525], ["O", 0.1728, 0.374, 0.9025], ["O", 0.4784, 0.9961, 0.7643], ["O", 0.2382, 0.4642, 0.5434], ["Hf", 0.7053, 0.8343, 0.4206], ["O", 0.9822, 0.126, 0.2399], ["O", 0.4084, 0.9321, 0.2885], ["Hf", 0.8229, 0.6518, 0.9666], ["O", 0.4265, 0.5513, 0.4632], ["O", 0.2256, 0.885, 0.1623], ["O", 0.5106, 0.5221, 0.1898], ["O", 0.9123, 0.0918, 0.4611], ["O", 0.6828, 0.4599, 0.6957], ["N", 0.9221, 0.4991, 0.905]]}, "structure_after_r2scan": {"lattice_angstrom": [[11.189, 0.049, 0.034], [0.049, 11.024, -0.063], [0.034, -0.063, 11.328]], "sites_fractional": [["O", 0.4119, 0.1193, 0.5468], ["Hf", 0.6936, 0.3085, 0.5453], ["Hf", 0.2624, 0.2949, 0.2458], ["Hf", 0.8846, 0.3379, 0.9968], ["Hf", 0.2542, 0.0954, 0.6253], ["N", 0.8727, 0.3811, 0.5503], ["N", 0.6907, 0.5629, 0.0463], ["Hf", 0.8557, 0.4494, 0.7276], ["O", 0.1205, 0.9386, 0.9471], ["O", 0.8529, 0.8605, 0.5227], ["Hf", 0.8045, 0.112, 0.3102], ["N", 0.106, 0.3312, 0.3502], ["O", 0.2217, 0.4948, 0.2291], ["Hf", 0.1208, 0.7783, 0.0553], ["O", 0.1431, 0.9947, 0.5111], ["O", 0.7597, 0.1189, 0.1331], ["O", 0.6089, 0.3134, 0.1579], ["O", 0.4849, 0.2636, 0.9434], ["O", 0.6903, 0.6937, 0.5564], ["Hf", 0.3413, 0.5581, 0.1109], ["N", 0.6724, 0.475, 0.4335], ["O", 0.2416, 0.9493, 0.7226], ["Hf", 0.5687, 0.3861, 0.3132], ["O", 0.9706, 0.8436, 0.7131], ["O", 0.577, 0.7406, 0.3289], ["N", 0.1142, 0.222, 0.5848], ["O", 0.0018, 0.5444, 0.4181], ["Hf", 0.0669, 0.3958, 0.5314], ["O", 0.4442, 0.5393, 0.9495], ["N", 0.6844, 0.1768, 0.6688], ["O", 0.4217, 0.7263, 0.1383], ["Hf", 0.5738, 0.0398, 0.6276], ["Hf", 0.3062, 0.243, 0.9589], ["Hf", 0.565, 0.5542, 0.5891], ["N", 0.4426, 0.6576, 0.6845], ["O", 0.7118, 0.3037, 0.9652], ["O", 0.7982, 0.7589, 0.1147], ["O", 0.0011, 0.7336, 0.9214], ["Hf", 0.2247, 0.9124, 0.3503], ["O", 0.667, 0.0483, 0.9278], ["Hf", 0.0455, 0.4918, 0.256], ["O", 0.0571, 0.8568, 0.3567], ["O", 0.2087, 0.6326, 0.7421], ["N", 0.3132, 0.7918, 0.4584], ["N", 0.5983, 0.8743, 0.0627], ["O", 0.8767, 0.2803, 0.7961], ["Hf", 0.777, 0.9432, 0.0746], ["Al", 0.46, 0.8277, 0.3983], ["O", 0.2068, 0.1878, 0.1028], ["Hf", 0.4631, 0.106, 0.3628], ["Hf", 0.3021, 0.6487, 0.5739], ["Hf", 0.0645, 0.2458, 0.7816], ["N", 0.4061, 0.3097, 0.3568], ["O", 0.5053, 0.3714, 0.5786], ["Hf", 0.7904, 0.1031, 0.7956], ["Hf", 0.8266, 0.5628, 0.4786], ["O", 0.8678, 0.9551, 0.9168], ["Hf", 0.5942, 0.1653, 0.0498], ["O", 0.3548, 0.0527, 0.975], ["O", 0.4837, 0.098, 0.173], ["Hf", 0.9781, 0.9734, 0.5799], ["Hf", 0.9265, 0.7989, 0.2601], ["O", 0.3499, 0.3682, 0.0938], ["N", 0.2524, 0.1114, 0.3375], ["N", 0.9987, 0.1924, 0.9631], ["Hf", 0.0646, 0.0777, 0.0788], ["Hf", 0.104, 0.5413, 0.8629], ["O", 0.0521, 0.4254, 0.7155], ["N", 0.7838, 0.9338, 0.2837], ["Al", 0.3382, 0.9622, 0.8423], ["O", 0.8881, 0.6117, 0.6461], ["O", 0.0346, 0.6682, 0.1764], ["Hf", 0.7991, 0.7763, 0.6888], ["Hf", 0.4122, 0.9186, 0.0997], ["Hf", 0.6055, 0.6969, 0.1538], ["Al", 0.9992, 0.8881, 0.859], ["Hf", 0.3616, 0.6636, 0.8492], ["Hf", 0.576, 0.4304, 0.0217], ["N", 0.564, 0.949, 0.4614], ["N", 0.2192, 0.6313, 0.9883], ["N", 0.7051, 0.9393, 0.7148], ["O", 0.8154, 0.6871, 0.3453], ["Hf", 0.0826, 0.1555, 0.3968], ["O", 0.9666, 0.0773, 0.7282], ["N", 0.7174, 0.7315, 0.8452], ["Hf", 0.5939, 0.8785, 0.8671], ["N", 0.4073, 0.8275, 0.9125], ["N", 0.647, 0.209, 0.3848], ["O", 0.2421, 0.1791, 0.7926], ["O", 0.973, 0.9097, 0.1202], ["Al", 0.377, 0.4015, 0.4928], ["O", 0.9345, 0.4046, 0.1537], ["O", 0.1735, 0.3753, 0.901], ["O", 0.4754, 0.9978, 0.7672], ["O", 0.2394, 0.466, 0.546], ["Hf", 0.7067, 0.8368, 0.4204], ["O", 0.9829, 0.1273, 0.2403], ["O", 0.4095, 0.9295, 0.2894], ["Hf", 0.8218, 0.6522, 0.9657], ["O", 0.4264, 0.5555, 0.4666], ["O", 0.2262, 0.8861, 0.159], ["O", 0.5129, 0.5216, 0.1882], ["O", 0.9113, 0.0954, 0.4604], ["O", 0.683, 0.4605, 0.6911], ["N", 0.9212, 0.4988, 0.9047]]}, "run_times": ["r²SCAN and HSE06 on the channel's crystal in our DFT code (8 atoms): 8 s on 16 vCPUs (Intel Xeon).", "melt, quench and vibrations of the glass with PET-MAD, 6 runs (105 atoms): 884 to 3,028 s each on 4 vCPUs (AMD EPYC, Intel Xeon).", "r²SCAN relaxation of the glass in our DFT code, 6 runs (105 atoms): 165 to 512 s each on 16 vCPUs (AMD EPYC, Intel Xeon).", "levels of the glass in our DFT code, once with HSE06 and twice with dielectric-dependent PBE0, 6 runs (105 atoms): 536 to 952 s each on 16 vCPUs (AMD EPYC, Intel Xeon).", "melt and quench of the insulator on the channel with PET-MAD, 10 runs (278 atoms): 1,070 to 1,965 s each on 16 vCPUs (AMD EPYC, Intel Xeon).", "r²SCAN relaxation of the stack in our DFT code, 10 runs (374 atoms): 221 to 804 s each on 16 vCPUs (AMD EPYC, Intel Xeon)."]}